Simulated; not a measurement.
{"subject": "Segregation of B to the coincidence interface of Ir(111) with TiN(001)", "series": ["Guests at the coincidence interface of Ir(111) with TiN(001), in which the guest changes", "B at the interfaces of Ir (fcc), in which the other material or the faces that meet changes"], "method": "Plane-wave PAW r²SCAN, at a cutoff of 570 eV, with no spin–orbit coupling, zero-point energy or entropy. The periodic cell has 184 sites and one guest for every 1.02 nm² of the interface, 9.8 Å from its images. Its size is fixed, and its second interface, whose atoms are held, is 13.5 Å away across the Ir. The learned potential PET-MAD proposed forms at the interface from 112 starts, and from more in a second search. r²SCAN relaxed 8 of those forms, mostly the likeliest to be lowest. The perfect crystal, in a cell of 108 sites, was searched likewise. The starts had the guest both on sites and in holes, and an atom that it replaces goes to the perfect crystal. A guest beside a vacancy wasn't tried, and a large one may lie lower there. Nor was it tried on the sites of the TiN or inside that, where it may lie lower. Relaxations ran to 0.015 eV/Å, looser than the program's default, on 4 k-points with a Gaussian smearing of 0.25 eV. Each energy is a single point on 25 k-points, at a smearing of 0.15 eV, with a search for lower electronic states, extrapolated to no smearing. In those the program solves a few k-points and interpolates to the rest, which isn't its default, and the search's trials take a coarser mesh. The other cells' meshes are about as dense. The other methods are such single points on r²SCAN's lowest structures, scaled to their own volume of Ir: PBEsol (480 eV, lengths × 0.9959) and RPBE (480 eV, lengths × 1.011). Neighbours are an element's atoms up to 1.25 times as far as its nearest. A segregation energy is a form's energy less that of the guest's lowest form in the perfect crystal, so a negative one means that the interface binds it. Whether the guest would dissolve or precipitate isn't tested.", "known_errors": "In our tests on 6 cases at interfaces, twice the area moved the lowest segregation energy by 0.04 eV on average (8% of the mean size, and at most 0.11 eV), and the change in the work of separation by 0.07 eV on average (8% of the mean size, and at most 0.18 eV). Harder searches on other potentials found a form over 0.05 eV lower, in the bulk or at the interface, in none of 20 random cases, and on the faces in 4 of 20. None of those tests had a compound wire or SiO2. ", "lab_check": "Too few measurements could be compared to pass or fail our segregation energies at interfaces. Against the only one, a loosely measured enthalpy at Al's interface with Al₂O₃, r²SCAN bound the guest too weakly, by 57% of the measured size.", "clean_interface": {"method": "r²SCAN", "surface_cells_of_wire_and_partner": [16, 11], "angle_between_their_shortest_lattice_vectors_deg": 4.3, "wire_strain_percent": 0, "partner_principal_strains_percent": [3.6, 0.3], "wire_thickness_A": 13.5, "partner_thickness_A": 8.8, "wire_atoms_in_a_full_layer": 16, "wire_atoms_added_at_the_interface": 0, "wires_outer_layers": [{"atoms": 16, "spacing_from_the_partners_first_layer_A": 2.41}], "pairs_across_the_interface": {"Ir-N": {"shortest_A": 2.13, "within_2.54_A": {"pairs_per_nm2": 3.9, "mean_A": 2.17}}, "Ir-Ti": {"shortest_A": 2.52, "within_3.61_A": {"pairs_per_nm2": 42.0, "mean_A": 2.97}}}, "work_of_separation_J_m2": 2.15, "work_of_parting_one_layer_within_the_wire_J_m2": 4.03, "found_by": "learned potentials' searches over translations and the number of the wire's atoms, with the lowest forms relaxed in r²SCAN. The orientation and termination were chosen, and the interface was kept sharp."}, "in_the_perfect_crystal": [{"form": "interstitial", "r²SCAN": {"nearest_site_of_the_clean_cell_A": 1.92, "guest_to_neighbours_A": {"Ir": [2.05, 2.05, 2.05, 2.05, 2.05, 2.05]}, "guest_Voronoi_volume_A3": 8.6, "largest_move_of_the_host_A": 0.13, "guest_Bader_charge_e": 0.39}}, {"form": "in place of Ir", "r²SCAN": {"site_without_the_guest": {"neighbours": "12 Ir at a mean 2.72 Å", "Voronoi_volume_A3": 14.2}, "guest_off_that_site_A": 1.4, "guest_to_neighbours_A": {"Ir": [2.04, 2.04, 2.04, 2.04, 2.45]}, "guest_Voronoi_volume_A3": 12.5, "largest_move_of_the_host_A": 0.07, "guest_Bader_charge_e": 0.48, "above_the_lowest_eV": 0.61}}], "at_the_interface": [{"form": "interstitial, on the plane", "such_places_per_nm2": 0.98, "r²SCAN": {"nearest_site_of_the_clean_cell_A": 1.42, "guest_to_neighbours_A": {"N": [1.42]}, "guest_Voronoi_volume_A3": 8.9, "largest_move_of_the_host_A": 0.23, "guest_Bader_charge_e": 0.95, "segregation_energy_eV": -2.46}}, {"form": "interstitial, on the plane", "such_places_per_nm2": 0.98, "r²SCAN": {"nearest_site_of_the_clean_cell_A": 1.43, "guest_to_neighbours_A": {"N": [1.42]}, "guest_Voronoi_volume_A3": 8.8, "largest_move_of_the_host_A": 0.19, "guest_Bader_charge_e": 0.92, "segregation_energy_eV": -2.36}}, {"form": "interstitial, on the plane", "such_places_per_nm2": 0.98, "r²SCAN": {"nearest_site_of_the_clean_cell_A": 1.39, "guest_to_neighbours_A": {"N": [1.41]}, "guest_Voronoi_volume_A3": 8.8, "largest_move_of_the_host_A": 0.18, "guest_Bader_charge_e": 0.91, "segregation_energy_eV": -2.33}}, {"form": "interstitial, on the plane", "such_places_per_nm2": 0.98, "r²SCAN": {"nearest_site_of_the_clean_cell_A": 1.43, "guest_to_neighbours_A": {"N": [1.42]}, "guest_Voronoi_volume_A3": 9.0, "largest_move_of_the_host_A": 0.33, "guest_Bader_charge_e": 0.95, "segregation_energy_eV": -2.13}}, {"form": "interstitial, on the plane", "such_places_per_nm2": 0.98, "r²SCAN": {"nearest_site_of_the_clean_cell_A": 1.36, "guest_to_neighbours_A": {"N": [1.4]}, "guest_Voronoi_volume_A3": 8.9, "largest_move_of_the_host_A": 0.21, "guest_Bader_charge_e": 0.92, "segregation_energy_eV": -1.96}}, {"form": "interstitial, on the plane", "such_places_per_nm2": 0.98, "r²SCAN": {"nearest_site_of_the_clean_cell_A": 1.31, "guest_to_neighbours_A": {"N": [1.43]}, "guest_Voronoi_volume_A3": 9.0, "largest_move_of_the_host_A": 0.55, "guest_Bader_charge_e": 0.91, "segregation_energy_eV": -1.54}}], "lowest_form": {"segregation_energy_eV": {"r²SCAN": -2.46, "PBEsol": -2.68, "RPBE": -2.3}, "agreement": "The methods agree on the sign. In r²SCAN, PBEsol and RPBE the interface binds the guest. They span 0.38 eV, or 14% of the largest."}, "cohesion": {"method": "The cell is parted between its two materials by 13 Å of vacuum, with a dipole correction, and relaxed. The change in the work of separation is the guest's energy on the faces less that in its lowest form at the interface (Rice and Wang's measure), so a positive one strengthens it and a negative one embrittles it. This is ideal brittle parting, with no plasticity, and it matters only as far as the guest gathers there. r²SCAN relaxed 4 of the potential's forms on the faces. The two materials stay joined at the cell's second interface.", "lab_check": "This sort missed its lab check, of the sign of a guest's effect on adhesion. With the guest in the lowest form that counted on either face, r²SCAN (in some cases r²SCAN+rVV10) had the right sign in 12 of 13 cases where it lowers a measured adhesion, and in 6 of 11 where it raises one (3 of 11 before we found values on oxides' faces unsound, and stopped counting them). With the guest kept on the wire's face those were 9 of 13 and 9 of 11. Most of the measurements are loose, and a bare face can be far more reactive than a real one.", "with_the_guest_on_the_face_of_the_wire": {"form": "added, 1.2 Å beyond the outermost plane of the face of Ir", "r²SCAN": {"guest_to_neighbours_A": {"Ir": [2.0, 2.0, 2.01]}, "largest_move_of_the_host_A": 0.12, "guest_Bader_charge_e": 0.49, "change_in_work_function_eV": -0.01, "segregation_energy_eV": -1.36}, "change_in_work_of_separation_eV_per_guest": {"r²SCAN": 1.1, "PBEsol": 1.37, "RPBE": 1.17}, "at_this_coverage": {"r²SCAN": {"J_m2": 0.17, "percent_of_the_clean_work": 8.0}}, "agreement": "The methods agree on the sign. In r²SCAN, PBEsol and RPBE it raises the work of separation of the interface. They span 0.27 eV, or 20% of the largest."}, "with_the_guest_on_the_face_of_the_other_material": {"form": "added, 1.2 Å beyond the outermost plane of the face of TiN", "r²SCAN": {"guest_to_neighbours_A": {"N": [1.35]}, "largest_move_of_the_host_A": 0.15, "guest_Bader_charge_e": 0.53, "change_in_work_function_eV": 0.78, "segregation_energy_eV": 0.66}, "change_in_work_of_separation_eV_per_guest": {"r²SCAN": 3.12, "PBEsol": 3.45, "RPBE": 3.1}, "at_this_coverage": {"r²SCAN": {"J_m2": 0.49, "percent_of_the_clean_work": 22.7}}, "agreement": "The methods agree on the sign. In r²SCAN, PBEsol and RPBE it raises the work of this parting, which isn't the easiest. They span 0.35 eV, or 10% of the largest."}}, "structure": {"about": "The lowest form at the interface, relaxed in r²SCAN, in Å, from the guest outwards. The interface is normal to z.", "cell": [[-2.719, 9.418, 0.0], [-10.875, 0.0, 0.0], [0.257, 1.397, 22.301]], "atoms": "B 0.00 0.00 0.00; N -0.15 0.01 1.41; Ir 0.09 1.53 -1.35; Ir -1.30 -0.92 -1.33; Ir 1.45 -0.92 -1.27; Ti 2.06 -0.45 1.25; Ti -0.55 -2.23 0.99; Ti -2.35 0.33 1.01; Ti 0.11 2.40 1.13; N 2.36 1.71 1.18; Ir -2.63 1.46 -1.33; Ir 2.81 1.47 -0.97; N 1.56 -2.54 1.46; Ti -0.15 0.07 3.37; N -2.61 -1.72 1.41; N -1.88 2.62 1.38; Ir 0.15 -3.28 -1.33; Ir 0.13 -0.11 -3.54; N 1.96 -0.40 3.33; N 0.22 2.19 3.30; N -0.52 -2.12 3.43; N -2.24 0.45 3.38; Ir -1.21 3.82 -1.34; Ir -3.93 -0.88 -1.28; Ir 1.46 3.79 -1.26; Ir -2.54 -3.25 -1.30; N 4.07 -0.84 1.21; Ir -1.24 2.24 -3.56; Ir 4.18 -0.91 -0.96; Ti 2.31 1.74 3.30; Ir -2.60 -0.09 -3.54; Ir 2.86 -0.09 -3.37; Ir 1.51 2.26 -3.48; Ir -1.22 -2.46 -3.54; Ir 2.80 -3.28 -1.28; Ti 1.57 -2.51 3.40; Ir 1.49 -2.45 -3.50; N -0.89 -4.23 1.41; Ti -2.60 -1.72 3.33; N -4.32 0.83 1.37; N 0.52 4.38 1.41; Ti -1.88 2.61 3.35; Ti 4.47 1.33 1.12; Ti 1.18 -4.56 0.98; Ti 2.63 3.90 1.11; Ti 3.63 -3.01 1.14; Ti -3.90 2.91 1.09; Ti -2.97 -3.87 1.13; Ti -4.73 -1.27 1.14; Ti 4.06 -0.83 3.36; Ti -0.85 -4.29 3.34; N -0.16 0.04 5.51; Ti 0.57 4.31 3.41; Ti -4.34 0.89 3.33; Ir -3.92 3.80 -1.33; Ir -5.29 1.45 -1.26; N 4.43 1.32 3.29; N 2.68 3.89 3.30; Ir -3.96 2.27 -3.54; Ir 4.28 3.78 -0.97; N 3.68 -2.95 3.38; Ir -3.95 -2.47 -3.46; Ti 1.99 -0.35 5.44; Ir 4.21 2.24 -3.39; N -3.00 -3.83 3.28; Ti 0.20 2.19 5.46; Ir -1.23 0.67 -5.73; N -4.72 -1.27 3.30; Ir 1.52 0.68 -5.66; Ir 4.24 -2.45 -3.35; Ti -0.52 -2.10 5.53; Ti -2.26 0.44 5.50; Ir 0.14 -1.69 -5.72; N -3.98 3.03 3.28; Ir 0.14 -4.82 -3.55; N -1.52 4.74 3.44; N 2.34 1.77 5.45; N -2.61 -1.67 5.48; N 1.58 -2.54 5.57; Ir -5.31 -0.12 -3.45; N -1.89 2.59 5.52; Ir 0.15 3.04 -5.69; Ir -2.59 -4.81 -3.48; Ir -2.61 -1.69 -5.71; Ir 5.57 -3.28 -0.92; Ir 2.88 -1.67 -5.63; Ir 2.86 -4.80 -3.51; N 5.76 -3.39 1.22; N 4.07 -0.80 5.47; Ir -3.98 0.67 -5.71; Ir -2.60 3.03 -5.74; N -0.89 -4.24 5.48; Ir 2.88 3.04 -5.66; N -4.35 0.89 5.48; N 0.58 4.34 5.55; Ir 4.21 0.67 -5.65; Ir -1.25 -4.04 -5.72; Ti 4.44 1.37 5.42; N -6.12 3.48 1.17; Ir 1.50 -4.03 -5.71; Ti 2.69 3.88 5.43; Ti -3.00 -3.84 5.39; Ti 3.67 -2.97 5.53; Ti -4.74 -1.19 5.42; Ti -3.98 2.98 5.42; Ti 5.75 -3.39 3.32; Ti -1.51 4.75 5.59; Ti -0.20 0.20 7.68; N 1.97 -0.35 7.45; Ti -6.10 3.46 3.30; N 0.24 2.19 7.46; N -0.55 -2.16 7.61; N -2.27 0.40 7.60; Ir 0.15 1.45 -7.88; Ir -3.96 -4.04 -5.68; Ir -1.25 -0.92 -7.90; Ir 1.52 -0.91 -7.86; Ir 5.60 -4.81 -3.36; Ir 5.56 -1.69 -5.66; Ir 4.24 -4.03 -5.64; Ti 1.55 -2.31 7.68; Ti 2.41 1.67 7.65; Ti -2.66 -1.76 7.61; Ir -5.33 3.03 -5.69; Ti -2.00 2.62 7.70; Ir -2.61 1.45 -7.91; Ir 2.87 1.46 -7.89; Ir 0.11 -3.27 -7.90; N 5.77 -3.39 5.43; Ti 0.68 4.17 7.66; Ti 4.16 -0.81 7.68; N -3.01 -3.81 7.32; N -4.70 -1.25 7.36; Ir -1.23 3.80 -7.90; N -6.10 3.47 5.42; N 4.44 1.39 7.54; Ir 1.52 3.81 -7.87; Ti -4.38 0.92 7.69; Ir -3.95 -0.91 -7.94; N -4.03 3.04 7.36; N 2.72 3.94 7.57; Ir 2.88 -3.25 -7.85; N 3.75 -2.86 7.64; Ir -2.60 -3.26 -7.95; Ir 4.22 -0.90 -7.89; N -1.60 4.66 7.65; Ir -3.97 3.81 -7.93; Ir -5.31 1.45 -7.96; Ti -3.71 5.10 7.62; Ir -2.32 -0.25 9.73; Ir 0.15 -0.14 -10.02; Ir -0.96 -2.63 9.68; Ir 0.43 -0.29 10.09; Ti 5.86 -3.32 7.62; Ir 5.58 -3.26 -7.94; Ir -0.93 2.05 10.04; Ti -6.07 3.55 7.61; Ir -1.23 2.22 -10.07; Ir 1.50 2.24 -10.05; Ir 1.51 -2.49 -10.02; Ir -2.58 -0.11 -10.11; Ir 1.76 2.05 10.09; Ir 2.86 -0.11 -10.07; Ir 3.09 -0.30 10.02; Ir -1.24 -2.47 -10.15; Ir 1.78 -2.66 10.12; Ir -3.63 2.06 9.99; Ir -2.25 4.42 9.73; Ir 4.50 2.03 9.75; Ir -3.67 -2.63 9.96; Ir 4.43 -2.65 9.75; Ir 0.41 4.41 10.11; Ir -6.67 3.80 -7.95; Ir 3.13 4.40 9.71; Ir -3.94 2.26 -10.15; Ir -5.04 -0.28 9.97; Ir -3.93 -2.48 -10.17; Ir 0.12 -4.84 -10.12; Ir 4.19 -2.49 -10.12; Ir 4.19 2.21 -10.22; Ir -5.32 -0.13 -10.14; Ir 2.87 -4.83 -10.04; Ir -2.57 -4.82 -10.18; Ir -4.99 4.42 9.96; Ir 5.54 -4.85 -10.21"}, "run_times": ["relaxations with the learned potential PET-MAD, which propose the guest's sites, 4 runs (108 to 184 atoms): 107 to 579 s each on 16 vCPUs (AMD EPYC).", "r²SCAN relaxation, 3 runs (108 to 109 atoms): 135 to 345 s each on 8 vCPUs (AMD EPYC).", "r²SCAN single point, with a search for lower electronic states, in the DFT code, 8 runs (108 to 185 atoms): 302 to 5,304 s each on 16 vCPUs (AMD EPYC, Intel Xeon, Intel Xeon 6975P-C).", "PBEsol stresses of the perfect crystal, for its lattice, in the DFT code (1 atoms): 5 s on 16 vCPUs (AMD EPYC).", "PBEsol single point, with a search for lower electronic states, in the DFT code (109 atoms): 189 s on 16 vCPUs (AMD EPYC).", "PBEsol single point, with a search for lower electronic states, in the DFT code, 3 runs (108 to 184 atoms): 21 to 39 s each on one H200.", "RPBE stresses of the perfect crystal, for its lattice, in the DFT code (1 atoms): 5 s on 16 vCPUs (AMD EPYC).", "RPBE single point, with a search for lower electronic states, in the DFT code (109 atoms): 202 s on 16 vCPUs (AMD EPYC).", "RPBE single point, with a search for lower electronic states, in the DFT code, 3 runs (108 to 184 atoms): 22 to 41 s each on one H200.", "r²SCAN relaxation, 2 runs (184 atoms): 15 to 22 s each on one H200.", "r²SCAN relaxation, 9 runs (184 to 185 atoms): 441 to 763 s each on 16 vCPUs (AMD EPYC, Intel Xeon).", "r²SCAN single point, with a search for lower electronic states, in the DFT code, 2 runs (184 atoms): 60 to 91 s each on one H200.", "r²SCAN relaxation, 6 runs (184 to 185 atoms): 17 to 39 s each on one H100.", "r²SCAN single point, with a search for lower electronic states, in the DFT code, 3 runs (185 atoms): 68 to 108 s each on one H100.", "PBEsol single point, with a search for lower electronic states, in the DFT code, 3 runs (185 atoms): 32 to 45 s each on one H100.", "RPBE single point, with a search for lower electronic states, in the DFT code, 3 runs (185 atoms): 30 to 53 s each on one H100."]}